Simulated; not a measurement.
{"formula": "Ni2Mo3O8", "space_group": "P6_3mc", "property": "magnetic order and moments", "units": {"net spin moment": "μB per formula unit", "spin moment of Ni": "μB"}, "notes": ["An atom's calculated moment is the spin within a sphere whose radius is about 0.4 of its shortest bond. That isn't what is measured: in an ionic crystal it leaves out part of the ion's spin, a tenth in one test. So no difference from a measured moment is worked out.", "A ground state's magnetic order is among collinear orders.", "A ground state's net spin moment is of the spins alone.", "A ground state's spin moment of Ni is of the spin within an atomic sphere.", "A hybrid's magnetic order is among a few collinear orders from r²SCAN's search.", "The starting structure is a calculated one from the Materials Cloud three-dimensional crystals database, as copied in the data set Massive Atomic Diversity, with 26 atoms in the primitive cell.", "The ground states with a U are in r²SCAN+U (U = 2.4 eV on Ni and 2.7 eV on Mo) and PBE+U (U = 6.2 eV on Ni and 4.38 eV on Mo).", "Each ground state has the lowest of a few collinear magnetic orders, which needn't be the real crystal's.", "A method without structure_from relaxed the crystal itself. Its time sums all of its runs on this crystal, with any search of magnetic orders. A method with structure_from starts from that ground state, whose runs its time leaves out, and so does one with relaxed_again_from, which then relaxes the crystal by its own method. Runs on elements and free atoms, which many crystals share, are mostly left out too. Machines differ, so like runs' times can differ severalfold. K-points are counted before symmetry."], "notes_on_several_methods": [{"methods": ["LDA", "AM05", "PBEsol", "optB86b-vdW"], "note": "The ground state's runs didn't search the filling of the open d or f shell, so a state of lower energy, perhaps with a gap, may have been missed."}], "caution": "Some of these results are doubtful; see the notes after them.", "calculated": {"the local density approximation": [{"method": "LDA", "program": "our DFT code", "values": {"magnetic order": "ferrimagnetic", "net spin moment": 0.0, "spin moment of Ni": 1.22}, "vCPU_hours": 10, "longest_run": "Our DFT code, LDA single point (26 atoms, 486 k-points, spin-polarised): 2.5 min on 16 vCPUs (AMD EPYC)"}], "GGAs": [{"method": "AM05", "program": "VASP 6.6.1", "qualified_as": {"magnetic order": "its energy against the other sort of order wasn't established"}, "values": {"magnetic order": "ferrimagnetic", "net spin moment": 0.0, "spin moment of Ni": 1.34}}, {"method": "BLYP", "program": "our DFT code", "qualified_as": {"net spin moment": "in its own antiferromagnetic order"}, "values": {"magnetic order": "antiferromagnetic", "net spin moment": 0.0, "spin moment of Ni": 1.48}, "vCPU_hours": 14, "longest_run": "Our DFT code, BLYP relaxation (52 atoms, 45 k-points, spin-polarised, 9 steps): 4.9 min on 16 vCPUs (Intel Xeon)"}, {"method": "PBE", "program": "VASP 6.6.1", "qualified_as": {"magnetic order": "undecided", "net spin moment": "in its own antiferromagnetic order"}, "values": {"magnetic order": "antiferromagnetic", "net spin moment": 0.0, "spin moment of Ni": 1.48}}, {"method": "PBE", "program": "our DFT code", "qualified_as": {"net spin moment": "in its own antiferromagnetic order"}, "values": {"magnetic order": "antiferromagnetic", "net spin moment": 0.0, "spin moment of Ni": 1.48}, "vCPU_hours": 3.9, "longest_run": "Our DFT code, PBE single point (26 atoms, 48 k-points, spin-polarised): 3.4 min on 4 vCPUs (AMD EPYC)"}, {"method": "PBEsol", "program": "our DFT code", "qualified_as": {"magnetic order": "undecided"}, "values": {"magnetic order": "ferrimagnetic", "net spin moment": 0.0, "spin moment of Ni": 1.36}, "vCPU_hours": 11, "longest_run": "Our DFT code, PBEsol single point (26 atoms, 48 k-points, spin-polarised): 4.3 min on 4 vCPUs (AMD EPYC)"}, {"method": "PBEsol", "program": "VASP 6.6.1", "qualified_as": {"magnetic order": "undecided"}, "values": {"magnetic order": "ferrimagnetic", "net spin moment": 0.0, "spin moment of Ni": 1.37}}, {"method": "revPBE", "program": "our DFT code", "qualified_as": {"net spin moment": "in its own antiferromagnetic order"}, "values": {"magnetic order": "antiferromagnetic", "net spin moment": 0.0, "spin moment of Ni": 1.5}, "vCPU_hours": 12, "longest_run": "Our DFT code, revPBE relaxation (52 atoms, 45 k-points, spin-polarised, 9 steps): 3.3 min on 16 vCPUs (Intel Xeon)"}, {"method": "RPBE", "program": "our DFT code", "qualified_as": {"net spin moment": "in its own antiferromagnetic order"}, "values": {"magnetic order": "antiferromagnetic", "net spin moment": 0.0, "spin moment of Ni": 1.51}, "vCPU_hours": 11, "longest_run": "Our DFT code, RPBE relaxation (52 atoms, 45 k-points, spin-polarised, 9 steps): 2.1 min on 16 vCPUs (Intel Xeon)"}], "GGAs with dispersion forces": [{"method": "BEEF-vdW", "program": "VASP 6.6.1", "qualified_as": {"magnetic order": "undecided", "net spin moment": "in its own antiferromagnetic order"}, "values": {"magnetic order": "antiferromagnetic", "net spin moment": 0.0, "spin moment of Ni": 1.52}}, {"method": "optB86b-vdW", "program": "VASP 6.6.1", "qualified_as": {"magnetic order": "undecided"}, "values": {"magnetic order": "ferromagnetic", "net spin moment": 4.0, "spin moment of Ni": 1.5}}, {"method": "optB88-vdW", "program": "VASP 6.6.1", "qualified_as": {"magnetic order": "undecided"}, "values": {"magnetic order": "ferromagnetic", "net spin moment": 4.0, "spin moment of Ni": 1.51}}, {"method": "PBE+D3", "program": "our DFT code", "qualified_as": {"net spin moment": "in its own antiferromagnetic order"}, "caution": "Some of these results are doubtful; see the notes after them.", "values": {"magnetic order": "antiferromagnetic", "net spin moment": 0.0, "spin moment of Ni": 1.47}, "vCPU_hours": 6.5, "longest_run": "Our DFT code, PBE+D3 single point (26 atoms, 48 k-points, spin-polarised): 5.0 min on 4 vCPUs (AMD EPYC)", "notes_on_the_results": {"notes": ["Its relaxed structure has space group Cmc2_1."]}}, {"method": "rev-vdW-DF2", "program": "VASP 6.6.1", "qualified_as": {"magnetic order": "its energy against the other sort of order wasn't established", "net spin moment": "in its own antiferromagnetic order"}, "values": {"magnetic order": "antiferromagnetic", "net spin moment": 0.0, "spin moment of Ni": 1.45}}, {"method": "revPBE+D3", "program": "our DFT code", "qualified_as": {"magnetic order": "its energy against the other sort of order wasn't established", "net spin moment": "in its own antiferromagnetic order"}, "caution": "Some of these results are doubtful; see the notes after them.", "values": {"magnetic order": "antiferromagnetic", "net spin moment": 0.0, "spin moment of Ni": 1.5}, "vCPU_hours": 5.7, "longest_run": "Our DFT code, revPBE+D3 single point with band energies (52 atoms, 96 k-points, bands at 19 k-points, spin-polarised): 6.4 min on 16 vCPUs (Intel Xeon)", "notes_on_the_results": {"notes": ["Its relaxed structure has space group Cmc2_1."]}}, {"method": "rVV10", "program": "VASP 6.6.1", "qualified_as": {"magnetic order": "undecided"}, "values": {"magnetic order": "ferromagnetic", "net spin moment": 4.0, "spin moment of Ni": 1.51}}, {"method": "vdW-DF-cx", "program": "VASP 6.6.1", "qualified_as": {"net spin moment": "in its own antiferromagnetic order"}, "values": {"magnetic order": "antiferromagnetic", "net spin moment": 0.0, "spin moment of Ni": 1.44}, "notes_on_the_results": {"notes": ["Its relaxed structure has space group Cmc2_1."]}}], "meta-GGAs": [{"method": "LAK", "program": "VASP 6.6.1", "qualified_as": {"magnetic order": "undecided"}, "values": {"magnetic order": "ferromagnetic", "net spin moment": 4.0, "spin moment of Ni": 1.69}}, {"method": "revTPSS", "program": "VASP 6.6.1", "qualified_as": {"magnetic order": "undecided"}, "values": {"magnetic order": "ferromagnetic", "net spin moment": 4.0, "spin moment of Ni": 1.57}}, {"method": "r²SCAN", "program": "our DFT code", "qualified_as": {"magnetic order": "undecided", "net spin moment": "in its own antiferromagnetic order"}, "values": {"magnetic order": "antiferromagnetic", "net spin moment": 0.0, "spin moment of Ni": 1.63}, "vCPU_hours": 39, "H100_GPU_hours": 0.013, "longest_run": "Our DFT code, r²SCAN single point (26 atoms, 384 k-points, spin-polarised): 14 min on 16 vCPUs (Intel Xeon)"}, {"method": "r²SCAN+D3", "program": "our DFT code", "caution": "Some of these results are doubtful; see the notes after them.", "values": {"magnetic order": "ferromagnetic", "net spin moment": 4.0, "spin moment of Ni": 1.63}, "vCPU_hours": 37, "longest_run": "Our DFT code, r²SCAN+D3 relaxation (26 atoms, 100 k-points, spin-polarised, 24 steps): 9.4 min on 16 vCPUs (Intel Xeon)"}, {"method": "r²SCAN+rVV10", "program": "our DFT code", "qualified_as": {"magnetic order": "its energy against the other sort of order wasn't established", "net spin moment": "in its own antiferromagnetic order"}, "values": {"magnetic order": "antiferromagnetic", "net spin moment": 0.0, "spin moment of Ni": 1.62}, "vCPU_hours": 9.3, "longest_run": "Our DFT code, r²SCAN+rVV10 relaxation (52 atoms, 96 k-points, spin-polarised, 8 steps): 11 min on 16 vCPUs (AMD EPYC)"}], "functionals with a Hubbard U": [{"method": "PBE+U", "program": "our DFT code", "caution": "Some of these results are doubtful; see the notes after them.", "values": {"magnetic order": "ferrimagnetic", "net spin moment": 0.0, "spin moment of Ni": 1.71}, "vCPU_hours": 7.7, "longest_run": "Our DFT code, PBE+U search for the lowest filling of the orbitals (26 atoms, 18 k-points, spin-polarised, light settings): 18 min on 4 vCPUs (Intel Xeon)", "notes_on_the_results": {"notes": ["The order that is lowest in the list has no final run to set against this one, so the pattern of the opposed spins is in doubt."]}}, {"method": "r²SCAN+U", "program": "our DFT code", "qualified_as": {"magnetic order": "undecided"}, "values": {"magnetic order": "ferromagnetic", "net spin moment": 4.0, "spin moment of Ni": 1.7}, "vCPU_hours": 15, "H100_GPU_hours": 0.0033, "longest_run": "Our DFT code, r²SCAN+U search for the lowest filling of the orbitals (26 atoms, 18 k-points, spin-polarised, light settings): 31 min on 4 vCPUs (Intel Xeon Platinum 8259CL)"}, {"method": "PBEsol with its own U and V", "program": "our DFT code", "structure_from": "r²SCAN+U", "calculation": "linear response for U and V", "magnetic_order_of_its_ground_state": "ferromagnetic, undecided", "values": {"spin moment of Ni": 1.71}, "vCPU_hours": 5.9, "longest_run": "Our DFT code, PBEsol+U+V self-consistent Hubbard parameters by DFPT with ground states and bands (26 atoms, 2×2×2 k-mesh, 4-point q-mesh, spin-polarised): 11 min on 32 vCPUs (Intel Xeon)"}, {"method": "r²SCAN with its own U and V", "program": "our DFT code", "structure_from": "r²SCAN+U", "calculation": "linear response for U and V in r²SCAN", "magnetic_order_of_its_ground_state": "ferromagnetic, undecided", "values": {"spin moment of Ni": 1.76}, "vCPU_hours": 68, "longest_run": "Our DFT code, r²SCAN+U+V self-consistent Hubbard parameters by finite-difference linear response in the cell and a supercell, with ground states and bands (208 atoms, 1 k-point, spin-polarised): 68 min on 60 vCPUs (AMD EPYC)"}], "hybrid functionals": [{"method": "HSE06+D3", "program": "our DFT code", "qualified_as": {"magnetic order": "undecided", "net spin moment": "in its own antiferromagnetic order"}, "caution": "Some of these results are doubtful; see the notes after them.", "values": {"magnetic order": "antiferromagnetic", "net spin moment": 0.0, "spin moment of Ni": 1.71}, "vCPU_hours": 25, "longest_run": "Our DFT code, HSE06+D3 single point (52 atoms, 4 k-points, spin-polarised): 24 min on 16 vCPUs (Intel Xeon)"}]}, "without_a_value": [{"methods": ["SCAN in VASP"], "why": "Our set-up doesn't run it."}, {"methods": ["r²SCAN in ABINIT"], "why": "It gave no result. The electrons did not reach self-consistency."}, {"methods": ["r²SCAN-L in VASP"], "why": "Our set-up doesn't run it."}, {"methods": ["OFR2 in VASP"], "why": "Our set-up doesn't run it."}], "notes_on_the_results": {"notes_on_several_methods": [{"methods": ["PBE+D3", "revPBE+D3", "r²SCAN+D3", "HSE06+D3"], "note": "D3's coefficients change steeply with this crystal's size, which may have given it a false cell, energy, modulus or magnetic order."}]}}